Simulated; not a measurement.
{"formula": "GaIrSe3", "space_group": "Pnma", "property": "Mössbauer parameters", "of": {"nucleus": "193Ir"}, "method": {"name": "r²SCAN", "program": "dft", "known_error": "These runs use's own PAW data, which differ from the ground state's."}, "notes": ["Spin–orbit coupling is left out, which can move the gradients at and beside Ir. In our tests it moved some heavy elements' by next to nothing, and Bi's in Bi₂Se₃ by over half.", "The remaining notes are on the crystal's structure and ground state.", "The gap in r²SCAN is typically 20 to 30% too narrow, by our tests."], "values": {"sites": {"Ir": {"isomer_shift_mm_per_s": -0.95, "quadrupole_splitting_mm_per_s": 1.33, "Vzz_1e21_V_per_m2": 8.52, "asymmetry": 0.24, "Vzz_axis": "at 64° to its shortest bond (to Se)"}}}, "structure": {"cell": {"a": 10.218, "b": 3.805, "c": 12.641}, "sites": [["Ga", "4c", 0.2481, 0.25, 0.2077], ["Ir", "4c", 0.4035, 0.25, 0.8945], ["Se", "4c", 0.2605, 0.25, 0.3979], ["Se", "4c", 0.3981, 0.25, 0.6947], ["Se", "4c", 0.4392, 0.25, 0.0905]], "relaxed_in": "r²SCAN", "starting_structure": "a guess, made by putting other elements into another crystal's structure, and relaxing or resizing it with learned potentials"}, "ground_state": {"method": "r²SCAN", "program": "dft", "energy_above_hull_meV_per_atom": 0, "magnetic_order": "none"}, "notes_on_the_results": {"notes": ["The parameters are for atoms at rest. Velocities are for the γ ray of 73 keV. The splitting has the sign of eQVzz, for the ground level's tabulated quadrupole moment Q of +751 mb (Stone, IAEA, INDC(NDS)-0833, 2021).", "By Löwdin's projections in the DFT code, Ir's d orbitals hold 7.93 electrons, and dxy + dx²−y² − (dxz + dyz)/2 − dz² is −0.03, with z along the axis of Vzz. These counts move charge from anions to cations, so they compare only between sites with like neighbours, and to about 0.03 electron. A positive imbalance makes Vzz more positive, but uneven p orbitals, which aren't counted, often outweigh it.", "The isomer shift is against Ir metal, from the density at the nucleus by a straight line that is fitted to the measured shifts of 7 sites. So few sites make the known error itself unsure, and five of them are complex ions, which we calculated in salts of our own choice."]}, "run_times": {"this_property": ["r²SCAN single point with electric field gradients (20 atoms, 84 k-points): 95 s on 4 vCPUs (Intel Xeon).", "r²SCAN single point (20 atoms, 84 k-points): 62 s on 4 vCPUs (AMD EPYC).", "Together these used 10 vCPU-minutes."]}}